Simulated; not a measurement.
{"material": "amorphous Y₁O₁.₂₉N₀.₁₄ on 4H-SiC", "family": "amorphous insulators on GaN and silicon carbide", "design": {"channel": "4H-SiC", "host": "Y", "guest": "Y", "share": 0.1, "nitrogen": 0.1}, "what": "one cell of amorphous Y₁O₁.₂₉N₀.₁₄", "formula": "Y42N6O54", "method": "Quenched from the melt with the learned potential PET-MAD, which also gave the vibrations, and relaxed with its cell in r²SCAN (our DFT code). The gap with vibrations is from one snapshot, so its difference from the gap at rest is noisy. A gap is at Γ. It passes over one filled level for every 20 anions, and up to as many empty ones that are spread over fewer than ten atoms. The optical permittivity is from r²SCAN in VASP.", "check_against_measurements": {"summary": "Barriers for holes were compared with 18 photoemission values from three groups, mostly of simple oxides on GaN. A change of insulator within one group's values was 0.63 eV off, against 1.03 eV for predicting no change, but among the metal oxides alone it was hardly better than predicting no change. Barriers for electrons failed the same check (1.6 eV off, no better than no change), and oxynitrides, the interface's own dipole and the other properties are unchecked.", "properties": {"barrier for holes": {"bar": "missed, with an error in a change of 0.63 eV, where 0.5 was allowed and predicting no change gives 1.03", "least_change_taken_as_resolved": "0.65 eV"}}, "failed": {"barrier for electrons": "an error in a change of 1.63 eV, against a bar of 0.50 and 1.60 for predicting no change"}}, "known_limit": "Against 12 measured cases on GaN and SiC, ten of this method's conduction edges were within about 0.8 eV, as often high as low. MgO's was about 3 eV too low, and that of an oxide of Al and Ti 1.5 eV too high. So a change in the barrier for electrons between insulators was no better than predicting none.", "caveats": ["By our own rule, a cell is partly crystallised if its cations' strongest Bragg peak is over half a perfect crystal's. Glassy ones have 0.15 to 0.4 of it, and some lie between.", "The hybrid's gaps of these glasses can miss those of real films by about 2 eV either way. Silica's is 9.9 eV against a measured 8.9 (Afanas'ev and Stesmans, 2000), and MgO's barriers on GaN are 2.3 eV for holes and 0.1 for electrons, against a measured 1.2 and 2.8 (Supardan and colleagues, 2019)."], "quench_ps": 13.8, "partly_crystallised": false, "density_g_cm3": 4.945, "optical_permittivity_zz": 4.101, "gap_ev": {"r2scan": 3.133, "hse06": 3.935, "dielectric_dependent_pbe0": 4.61, "dielectric_dependent_pbe0_with_vibrations": 4.451}, "cations": {"Y": {"anions_around": 5.952, "median_bond_angstrom": 2.298}}, "largest_force_left_ev_angstrom": 0.039, "structure_from_learned_potential": {"lattice_angstrom": [[11.734, 0.0, 0.0], [0.0, 11.734, 0.0], [0.0, 0.0, 11.734]], "sites_fractional": [["Y", 0.8102, 0.6846, 0.7147], ["Y", 0.2737, 0.0765, 0.6515], ["O", 0.2106, 0.2394, 0.2543], ["Y", 0.4147, 0.5514, 0.7925], ["Y", 0.8442, 0.1012, 0.3047], ["O", 0.6161, 0.0175, 0.0684], ["O", 0.6555, 0.7466, 0.6232], ["Y", 0.5992, 0.3507, 0.3268], ["O", 0.9507, 0.8066, 0.3053], ["O", 0.9287, 0.0271, 0.4578], ["Y", 0.5392, 0.8288, 0.3027], ["N", 0.1629, 0.7524, 0.4451], ["O", 0.6252, 0.4584, 0.485], ["Y", 0.3021, 0.926, 0.1166], ["Y", 0.0917, 0.3529, 0.346], ["Y", 0.0702, 0.7268, 0.6253], ["Y", 0.5497, 0.8707, 0.7021], ["Y", 0.4778, 0.0617, 0.9427], ["O", 0.0348, 0.1802, 0.9575], ["O", 0.0996, 0.2946, 0.5287], ["Y", 0.3616, 0.3239, 0.1594], ["O", 0.018, 0.492, 0.9802], ["O", 0.604, 0.2151, 0.6316], ["O", 0.3848, 0.0996, 0.1105], ["O", 0.3854, 0.7803, 0.2037], ["Y", 0.624, 0.3793, 0.9516], ["O", 0.7288, 0.7069, 0.8802], ["N", 0.2711, 0.6256, 0.918], ["Y", 0.295, 0.6506, 0.3201], ["O", 0.4068, 0.7448, 0.7095], ["Y", 0.8754, 0.6302, 0.976], ["Y", 0.196, 0.263, 0.8629], ["N", 0.6839, 0.711, 0.3871], ["Y", 0.5541, 0.1139, 0.2074], ["Y", 0.0337, 0.6382, 0.3175], ["O", 0.4102, 0.5235, 0.6008], ["O", 0.0452, 0.3651, 0.7784], ["O", 0.9026, 0.7715, 0.5722], ["N", 0.1515, 0.9191, 0.9861], ["Y", 0.7032, 0.3752, 0.6494], ["Y", 0.4471, 0.6631, 0.0607], ["O", 0.9623, 0.4972, 0.4243], ["O", 0.8592, 0.8174, 0.0465], ["O", 0.5145, 0.5318, 0.9577], ["Y", 0.1178, 0.5389, 0.8232], ["Y", 0.3026, 0.113, 0.3537], ["O", 0.96, 0.0115, 0.1872], ["O", 0.3413, 0.1414, 0.8206], ["O", 0.4137, 0.8667, 0.9614], ["Y", 0.7805, 0.5494, 0.4255], ["Y", 0.0291, 0.8515, 0.1189], ["O", 0.1162, 0.1229, 0.7346], ["Y", 0.0771, 0.9215, 0.3869], ["Y", 0.7828, 0.7672, 0.2266], ["O", 0.4647, 0.0043, 0.342], ["O", 0.6683, 0.1807, 0.3521], ["Y", 0.0341, 0.0176, 0.858], ["O", 0.8585, 0.2795, 0.5928], ["O", 0.3001, 0.3924, 0.7678], ["Y", 0.3098, 0.8306, 0.5481], ["O", 0.235, 0.3451, 0.0251], ["O", 0.429, 0.9744, 0.604], ["O", 0.5634, 0.4254, 0.7655], ["O", 0.3547, 0.5285, 0.171], ["O", 0.151, 0.7025, 0.1819], ["O", 0.2346, 0.4838, 0.3938], ["O", 0.8865, 0.6197, 0.179], ["Y", 0.5497, 0.0983, 0.4989], ["Y", 0.9215, 0.3304, 0.9076], ["Y", 0.77, 0.8678, 0.4877], ["Y", 0.8885, 0.4267, 0.1732], ["O", 0.2152, 0.0077, 0.4875], ["O", 0.3606, 0.2184, 0.568], ["O", 0.7679, 0.2943, 0.8182], ["O", 0.7964, 0.4421, 0.0056], ["N", 0.9537, 0.252, 0.2395], ["O", 0.6128, 0.7591, 0.129], ["O", 0.8879, 0.056, 0.7481], ["O", 0.1318, 0.5447, 0.6338], ["O", 0.0685, 0.4798, 0.2155], ["Y", 0.6832, 0.8597, 0.9854], ["Y", 0.2654, 0.8059, 0.8598], ["Y", 0.2675, 0.4176, 0.5633], ["Y", 0.9812, 0.426, 0.6011], ["O", 0.7452, 0.4438, 0.2811], ["O", 0.5534, 0.3058, 0.1315], ["O", 0.6675, 0.9888, 0.5913], ["O", 0.1852, 0.8656, 0.6952], ["N", 0.9829, 0.6719, 0.8034], ["O", 0.1849, 0.9938, 0.2474], ["Y", 0.5425, 0.6284, 0.5289], ["Y", 0.7121, 0.1174, 0.7575], ["O", 0.4272, 0.735, 0.4318], ["O", 0.6208, 0.9699, 0.8387], ["Y", 0.0793, 0.1478, 0.1439], ["Y", 0.4548, 0.2744, 0.7331], ["Y", 0.1821, 0.5313, 0.0801], ["Y", 0.9772, 0.1449, 0.5997], ["O", 0.8147, 0.5239, 0.6221], ["O", 0.4387, 0.2442, 0.323], ["O", 0.5628, 0.2089, 0.8753], ["O", 0.7147, 0.9399, 0.3131]]}, "structure_after_r2scan": {"lattice_angstrom": [[11.845, -0.266, 0.116], [-0.266, 11.075, 0.18], [0.116, 0.18, 11.995]], "sites_fractional": [["Y", 0.8118, 0.6967, 0.7137], ["Y", 0.2666, 0.051, 0.6524], ["O", 0.2211, 0.2674, 0.2577], ["Y", 0.4138, 0.547, 0.7986], ["Y", 0.8463, 0.1096, 0.2996], ["O", 0.6213, 0.0369, 0.057], ["O", 0.6645, 0.7362, 0.6176], ["Y", 0.617, 0.3758, 0.3137], ["O", 0.9075, 0.7868, 0.321], ["O", 0.9192, 0.023, 0.4466], ["Y", 0.5387, 0.8315, 0.3049], ["N", 0.1621, 0.7577, 0.4507], ["O", 0.6469, 0.4505, 0.4911], ["Y", 0.2838, 0.9219, 0.1344], ["Y", 0.0922, 0.3642, 0.3498], ["Y", 0.069, 0.731, 0.6212], ["Y", 0.5569, 0.8673, 0.6904], ["Y", 0.4753, 0.0669, 0.9458], ["O", 0.0168, 0.1633, 0.9623], ["O", 0.0933, 0.2897, 0.5281], ["Y", 0.382, 0.3102, 0.1407], ["O", 0.0218, 0.4799, 0.9848], ["O", 0.5916, 0.2031, 0.6467], ["O", 0.3967, 0.1041, 0.1141], ["O", 0.3914, 0.7825, 0.2038], ["Y", 0.6217, 0.3908, 0.9508], ["O", 0.7345, 0.7161, 0.8774], ["N", 0.2661, 0.6205, 0.9211], ["Y", 0.2887, 0.6461, 0.3084], ["O", 0.4328, 0.7114, 0.6811], ["Y", 0.8832, 0.6396, 0.9543], ["Y", 0.1857, 0.2325, 0.8622], ["N", 0.6671, 0.7084, 0.3896], ["Y", 0.5662, 0.1158, 0.2095], ["Y", 0.0364, 0.6573, 0.3407], ["O", 0.4237, 0.4716, 0.6143], ["O", 0.0347, 0.3524, 0.7852], ["O", 0.8991, 0.7448, 0.5493], ["N", 0.1419, 0.9203, 0.9958], ["Y", 0.7014, 0.368, 0.6597], ["Y", 0.4435, 0.678, 0.0545], ["O", 0.9639, 0.4945, 0.4362], ["O", 0.8772, 0.8792, 0.9921], ["O", 0.5102, 0.5437, 0.9542], ["Y", 0.1179, 0.5331, 0.8211], ["Y", 0.3051, 0.1415, 0.3721], ["O", 0.9784, 0.0108, 0.2124], ["O", 0.3384, 0.1172, 0.8082], ["O", 0.3977, 0.8655, 0.9707], ["Y", 0.7962, 0.5717, 0.4585], ["Y", 0.0057, 0.848, 0.1224], ["O", 0.1106, 0.0973, 0.7427], ["Y", 0.0781, 0.9343, 0.3706], ["Y", 0.7591, 0.7065, 0.2256], ["O", 0.4611, 0.0117, 0.3498], ["O", 0.6774, 0.2013, 0.349], ["Y", 0.0013, 0.9878, 0.8752], ["O", 0.8559, 0.2445, 0.6179], ["O", 0.2812, 0.3847, 0.775], ["Y", 0.322, 0.7973, 0.5493], ["O", 0.2209, 0.3092, 0.0308], ["O", 0.4279, 0.9599, 0.5903], ["O", 0.5746, 0.4348, 0.7678], ["O", 0.3493, 0.5274, 0.1617], ["O", 0.1496, 0.7749, 0.2186], ["O", 0.237, 0.4836, 0.4081], ["O", 0.9157, 0.6609, 0.1291], ["Y", 0.5497, 0.1053, 0.4948], ["Y", 0.9104, 0.315, 0.9159], ["Y", 0.7759, 0.8669, 0.4649], ["Y", 0.907, 0.4515, 0.1621], ["O", 0.1636, 0.0412, 0.4976], ["O", 0.3531, 0.2104, 0.5592], ["O", 0.7528, 0.2689, 0.8321], ["O", 0.8013, 0.4495, 0.0043], ["N", 0.9609, 0.2703, 0.2283], ["O", 0.6171, 0.7594, 0.1226], ["O", 0.8898, 0.999, 0.7269], ["O", 0.1321, 0.5441, 0.6363], ["O", 0.085, 0.5157, 0.2236], ["Y", 0.6939, 0.8785, 0.9796], ["Y", 0.2456, 0.8159, 0.8772], ["Y", 0.2602, 0.4053, 0.5701], ["Y", 0.9793, 0.4094, 0.6122], ["O", 0.769, 0.5087, 0.2753], ["O", 0.5785, 0.3224, 0.1366], ["O", 0.67, 0.9874, 0.5744], ["O", 0.211, 0.8486, 0.694], ["N", 0.9914, 0.6822, 0.7979], ["O", 0.2019, 0.0284, 0.2588], ["Y", 0.539, 0.6111, 0.5347], ["Y", 0.7393, 0.101, 0.724], ["O", 0.4231, 0.7075, 0.4248], ["O", 0.6168, 0.9749, 0.8291], ["Y", 0.095, 0.1642, 0.1438], ["Y", 0.4448, 0.2796, 0.7314], ["Y", 0.1885, 0.4989, 0.0709], ["Y", 0.9968, 0.1142, 0.5932], ["O", 0.8261, 0.5172, 0.6426], ["O", 0.4524, 0.2631, 0.3148], ["O", 0.4858, 0.2595, 0.9163], ["O", 0.6999, 0.9593, 0.3011]]}, "run_times": ["r²SCAN and HSE06 on the channel's crystal in our DFT code (8 atoms): 8 s on 16 vCPUs (Intel Xeon).", "melt, quench and vibrations of the glass with PET-MAD, 6 runs (102 atoms): 1,821 to 2,378 s each on 4 vCPUs (AMD EPYC).", "r²SCAN relaxation of the glass in our DFT code, 6 runs (102 atoms): 200 to 579 s each on 16 vCPUs (AMD EPYC, Intel Xeon).", "levels of the glass in our DFT code, once with HSE06 and twice with dielectric-dependent PBE0, 6 runs (102 atoms): 327 to 630 s each on 16 vCPUs (AMD EPYC, Intel Xeon).", "melt and quench of the insulator on the channel with PET-MAD, 10 runs (272 atoms): 555 to 1,531 s each on 16 vCPUs (AMD EPYC, Intel Xeon).", "r²SCAN relaxation of the stack in our DFT code, 10 runs (368 atoms): 275 to 807 s each on 16 vCPUs (AMD EPYC, Intel Xeon)."]}